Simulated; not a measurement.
{"formula": "Sn3SeS2", "space_group": "P-3m1", "property": "band gap", "method": {"name": "HSE06, without phonons or spin–orbit coupling, but for the values that name the coupling", "program": "dft", "known_error": "In our tests HSE06 closed several narrow gaps, of up to 0.3 eV, and an optical one of 0.75 eV. A zero can also be false where the real crystal has a lower symmetry."}, "notes": ["The calculation keeps the crystal's symmetry, so it could miss a gap that needs orbitals or charges to order, or atoms to pair.", "The change that spin–orbit coupling makes to the gap is from HSE06 made self-consistent with it.", "A gap that the coupling opens usually lies between inverted bands.", "The remaining notes are on the crystal's structure and ground state.", "The ground state's two gaps alone don't show whether spin–orbit coupling has inverted the bands."], "caution": "The crystal's structure or ground state is in some doubt; see the notes after the results.", "values": {"band_gap_eV": 0.0, "band_gap_with_spin_orbit_eV": 0.16}, "structure": {"cell": {"a": 4.134, "c": 10.132}, "sites": [["Sn", "1a", 0, 0, 0], ["Sn", "2d", "1/3", "2/3", 0.3244], ["Se", "1b", 0, 0, 0.5], ["S", "2d", "1/3", "2/3", 0.8379]], "relaxed_in": "r²SCAN+rVV10", "starting_structure": "a calculated one from the Open Quantum Materials Database"}, "ground_state": {"method": "r²SCAN+rVV10", "program": "dft", "energy_above_hull_meV_per_atom": 77, "band_gap_eV": 0.0, "band_gap_with_spin_orbit_eV": 0.16, "magnetic_order": "none"}, "notes_on_the_results": {"notes": ["The bands touch, cross or nearly do, so any gap is under 0.05 eV.", "The band edges aren't followed once the gap has closed, so how far the bands overlap or have crossed is unknown.", "The remaining notes are on the crystal's structure and ground state.", "The ground state's bands, in r²SCAN+rVV10, touch or overlap only slightly, and that functional can close a real gap."]}, "run_times": {"this_property": ["HSE06 single point with band energies, 4 runs (6 atoms, 144 k-points): from 25 s (bands at 18 k-points) to 32 s (bands at 9 k-points) on 16 vCPUs (AMD EPYC), summing to 1.9 min.", "HSE06+SOC single point with band energies, 4 runs (6 atoms, 144 k-points): from 3.0 min (bands at 4 k-points) to 3.8 min (bands at 18 k-points) on 16 vCPUs (AMD EPYC), summing to 13 min.", "Together these used 4.0 vCPU-hours."]}}